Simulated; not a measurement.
{"formula": "AgScSeS", "space_group": "R3m", "property": "Pockels effect", "method": {"name": "r²SCAN perturbation theory for χ⁽²⁾, the Raman tensors, the Born charges and the vibrations at Γ, in a clamped cell at 0 K and at low optical frequency", "program": "The DFT code, with our own scripts for combining those by Veithen, Gonze and Ghosez's formula", "known_error": "In our tests on three crystals whose gaps in r²SCAN are under 1.5 eV, CdSe's r was 0.9 times the measured one, GaAs's 1.4 times, and CuCl's had the wrong sign."}, "notes": ["r is in Voigt's notation, with x along a and z along c. Symmetry gives the entries that aren't listed, and all change sign in the inverted crystal.", "Each largest value is over all polarisations of the light and directions of the field. The field's sense, which isn't given, is the one that makes r positive, and its parts' signs follow that.", "A field E changes the refractive index n by −n³rE/2.", "The remaining notes are on the crystal's structure and ground state.", "r²SCAN puts Cu's and Ag's filled d levels too high, so such a compound's gap is typically 0.6 to 1.1 eV too narrow, and can close."], "structure": {"cell": {"a": 3.856, "c": 20.85}, "sites": [["Ag", "3a", 0, 0, 0], ["Sc", "3a", 0, 0, 0.1557], ["Se", "3a", 0, 0, 0.4111], ["S", "3a", 0, 0, 0.8835]], "relaxed_in": "r²SCAN", "starting_structure": "a calculated one, made by putting other elements into a structure from the Materials Project or the Crystallography Open Database and relaxing it with the learned potential PET-OMat"}, "values": {"largest_r_pm_per_V": 2.57, "largest_n3r_pm_per_V": 58.6, "largest_n3r_over_the_permittivity_along_the_field_pm_per_V": 2.99, "of_the_largest_r": {"light_polarised": "at θ = 84° from z and φ = −30° from x", "field": "at θ = 87° from z and φ = −30° from x", "electrons_part_pm_per_V": 0.55, "ions_part_pm_per_V": 2.02, "clamped_permittivity_along_the_field": 19.9, "vibrations_that_give_most": [{"frequency_cm-1": 50, "part_pm_per_V": 1.31, "kinetic_energy": "57% on Ag, 19% on Sc, 14% on S and 10% on Se"}, {"frequency_cm-1": 145, "part_pm_per_V": 1.23, "kinetic_energy": "60% on Se, 25% on Sc and 13% on S"}, {"frequency_cm-1": 237, "part_pm_per_V": -0.58, "kinetic_energy": "60% on S and 40% on Sc"}]}, "of_the_largest_n3r_over_the_permittivity": {"light_polarised": "at θ = 85° from z and φ = −30° from x", "field": "at θ = 64° from z and φ = −30° from x", "refractive_index": 2.834, "r_pm_per_V": 2.36, "electrons_part_pm_per_V": 0.07, "ions_part_pm_per_V": 2.29, "clamped_permittivity_along_the_field": 18.0, "vibrations_that_give_most": [{"frequency_cm-1": 50, "part_pm_per_V": 1.14, "kinetic_energy": "57% on Ag, 19% on Sc, 14% on S and 10% on Se"}, {"frequency_cm-1": 145, "part_pm_per_V": 1.13, "kinetic_energy": "60% on Se, 25% on Sc and 13% on S"}]}, "r_pm_per_V": {"r22": -2.54, "r33": 0.63, "r51": -0.27, "r13": -0.14}, "electrons_parts_pm_per_V": {"r22": -0.85, "r33": 0.21, "r51": 1.15, "r13": 1.13}, "ions_parts_pm_per_V": {"r22": -1.69, "r33": 0.42, "r51": -1.42, "r13": -1.27}, "refractive_indices_for_light_polarised": {"across c": 2.834, "along c": 2.822}}, "ground_state": {"method": "r²SCAN", "program": "dft", "energy_above_hull_meV_per_atom": 16, "magnetic_order": "none"}, "notes_on_the_results": {"notes": ["The electrons' response keeps r²SCAN's own gap, which is about 1.3 eV on its k-mesh, though a mesh can miss the band edges. The cell is clamped, as above its acoustic resonances, so the part that a piezoelectric strain adds is left out.", "The product n³r is largest for about the same light and field as r."]}, "run_times": {"this_property": ["r²SCAN DFPT Raman tensors and χ⁽²⁾ with their ground state (4 atoms, 6×6×6 k-mesh, 12×12×12 k-mesh for the density and further k-points of its own for the field's response): 7 s on one H100 GPU.", "r²SCAN DFPT Γ-point phonons, permittivity and Born charges with their ground state (4 atoms, 196 k-points, further k-points of its own for the field's response): 27 s on 4 vCPUs (AMD EPYC 9R45).", "Together these used 1.8 vCPU-minutes and 7 s of an H100."]}}